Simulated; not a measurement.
{"formula": "HgS", "space_group": "P6_3mc", "property": "band gap", "method": {"name": "HSE06, without phonons or spin–orbit coupling, but for the values that name the coupling", "program": "dft"}, "notes": ["The change that spin–orbit coupling makes to the gap is from HSE06 made self-consistent with it."], "caution": "Some of these results are doubtful; see the notes after them.", "values": {"band_gap_eV": 0.46, "gap_type": "direct", "valence_top_at": "Γ", "conduction_bottom_at": "Γ", "least_direct_gap_eV": 0.46, "band_gap_with_spin_orbit_eV": 0.43, "least_direct_gap_with_spin_orbit_eV": 0.43}, "measured": ["Measured on HgS (P3221): band gap 2.27 eV (roughly, an optical gap, at an unstated temperature).", "Measured on HgS (hexagonal, P3121): band gap 2.0 eV (300 K).", "Measured on HgS (cinnabar (alpha), P3121): band gap 2.1 eV (direct).", "Measured on HgS (α (cinnabar, hexagonal), P3121): band gap 2.0 eV.", "Measured on HgS (α (cinnabar), P3121): band gap 2.03 eV (298 K, direct).", "Measured on HgS (red HgS, P3121): band gap 2.1 eV."], "structure": {"cell": {"a": 4.17, "c": 6.805}, "sites": [["Hg", "2b", "1/3", "2/3", 0], ["S", "2b", "1/3", "2/3", 0.3762]], "relaxed_in": "r²SCAN+rVV10", "starting_structure": "a calculated one from the Open Quantum Materials Database"}, "ground_state": {"method": "r²SCAN+rVV10", "program": "dft", "energy_above_hull_meV_per_atom": 44, "band_gap_eV": 0.0, "band_gap_with_spin_orbit_eV": 0.0, "magnetic_order": "none"}, "notes_on_the_results": {"notes": ["In so narrow a gap the coupling may have inverted the bands, which this calculation doesn't check.", "The remaining notes are on the crystal's structure and ground state.", "The crystal lies 44 meV per atom above another structure of this formula, a measured one (COD 9012082) in space group P3_221.", "The ground state's bands, in r²SCAN+rVV10, touch or overlap only slightly, and that functional can close a real gap."], "on_the_method": {"known_error": "In our tests on 27 semiconductors to which it gave under 1 eV, HSE06 missed the measured gap by 0.2 eV on average."}}, "run_times": {"this_property": ["HSE06 single point (4 atoms, 196 k-points): 13 s on 16 vCPUs (AMD EPYC).", "HSE06 single point with band energies (4 atoms, 196 k-points, bands at 3 k-points): 26 s on 16 vCPUs (AMD EPYC).", "HSE06+SOC single point with band energies, 2 runs (4 atoms, 196 k-points): 1.8 min (bands at 1 k-point) and 2.8 min (bands at 3 k-points) on 16 vCPUs (AMD EPYC).", "Together these used 83 vCPU-minutes."]}}